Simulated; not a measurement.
{"formula": "Lu3B5O12", "space_group": "Pmna", "property": "relaxed structure and formation energy", "method": {"name": "r²SCAN", "program": "dft", "known_error": "On oxides and halides in our tests, it missed measured formation enthalpies by 0.07 eV per atom and volumes by 1% on average. Its competing phases and elements may have used any of our builds. Put on one zero, their energies agreed within 0.13 meV per atom in nine of ten, but about one magnetic run in fifty ended in another state."}, "notes": ["A learned potential took the relaxation's first steps, and DFT finished it. No distortion of lower symmetry was looked for, except any that an order of spins or orbitals brings, so the crystal may be unstable against one.", "The hull is built from a list of measured and predicted phases of these elements, in the same method. Most of those were relaxed by a learned potential and then loosely by DFT, which in a few left the potential's cell as it was.", "A label such as Lu1 counts that element's sites, in the structure's order.", "The measured crystal that matches it was made under high pressure, and may be only metastable at normal pressure.", "The formation energy is relative to hcp Lu (ferromagnetic in r²SCAN, unlike the real metal; the moments lower that metal by about 25 meV per Lu atom), α-rhombohedral B and O₂ molecules.", "Our list of phases has no other structure of this formula, so none was compared.", "The gap in r²SCAN is typically 20 to 30% too narrow, by our tests."], "values": {"formation_energy_eV_per_atom": -3.149, "energy_above_hull_meV_per_atom": 0, "cohesive_energy_eV_per_atom": 7.05, "band_gap_eV": 5.89, "gap_is_direct": false, "least_direct_gap_eV": 5.94, "density_g_per_cm3": 7.08, "volume_Å3_per_atom": 9.04, "magnetic_order": "none", "dimensions_of_bonding": 3, "is_polar": false, "nearest_neighbours_Å": {"B–O": 1.4, "Lu–O": 2.16}, "neighbours": {"Lu1 and Lu2": "8 O at 2.16 to 2.60 Å [more O from 3.41 Å]", "B1, B2, B3 and B4": "4 O at 1.40 to 1.57 Å", "O1, O4 and O8": "2 B at 1.49 to 1.57 Å (115 to 134° apart) and 2 Lu at 2.25 to 2.48 Å", "O2 and O3": "1 B at 1.40 to 1.41 Å and 2 Lu at 2.16 to 2.19 Å", "O5": "2 B at 1.48 and 1.51 Å (120° apart) and 2 Lu at 2.43 and 2.60 Å", "O6": "2 B at 1.46 and 1.49 Å (123° apart) and 1 Lu at 2.18 Å", "O7": "1 B at 1.42 Å and 3 Lu (2 at 2.33 and 1 at 2.34 Å)"}, "shortest_distances_of_other_pairs_Å": {"Lu–B": 2.83, "Lu–Lu": 3.24}, "lowest_mixture_of_other_formulas": [{"formula": "LuBO3", "space_group": "C2/c", "share_of_atoms": 0.5, "formation_energy_eV_per_atom": -3.334, "structure_is_by_analogy": true}, {"formula": "LuB3O6", "space_group": "Pnma", "share_of_atoms": 0.5, "formation_energy_eV_per_atom": -2.964, "structure_is_from": "the Materials Project"}], "energy_above_that_mixture_meV_per_atom": 0}, "structure": {"cell": {"a": 12.728, "b": 4.573, "c": 12.424}, "sites": [["Lu", "4e", 0.1322, 0, 0], ["Lu", "8i", 0.1354, 0.0028, 0.3064], ["B", "4f", 0.3384, 0.5, 0], ["B", "4h", 0, 0.4575, 0.3736], ["B", "4h", 0, 0.4628, 0.1492], ["B", "8i", 0.2019, 0.4677, 0.8491], ["O", "4g", 0.25, 0.66, 0.25], ["O", "4h", 0, 0.2394, 0.6398], ["O", "4h", 0, 0.242, 0.0697], ["O", "4h", 0, 0.3043, 0.2613], ["O", "8i", 0.0949, 0.3396, 0.855], ["O", "8i", 0.0959, 0.335, 0.4257], ["O", "8i", 0.2041, 0.2215, 0.1517], ["O", "8i", 0.2331, 0.3087, 0.5644]], "relaxed_in": "r²SCAN", "before_relaxation": {"source": "a measured one from the Crystallography Open Database", "space_group": "Pmna", "cell": {"a": 12.765, "b": 4.575, "c": 12.442}, "sites": [["Lu", "4e", 0.1325, 0, 0], ["Lu", "8i", 0.1354, 0.0012, 0.3064], ["B", "4f", 0.3381, 0.5, 0], ["B", "4h", 0, 0.4591, 0.3744], ["B", "4h", 0, 0.461, 0.1484], ["B", "8i", 0.202, 0.4715, 0.8497], ["O", "4g", 0.25, 0.6615, 0.25], ["O", "4h", 0, 0.2384, 0.6383], ["O", "4h", 0, 0.245, 0.0697], ["O", "4h", 0, 0.3046, 0.2612], ["O", "8i", 0.0951, 0.3366, 0.8546], ["O", "8i", 0.0958, 0.3326, 0.4266], ["O", "8i", 0.2037, 0.2201, 0.1515], ["O", "8i", 0.2336, 0.3093, 0.5644]]}}, "measured": ["Measured at 200 K: a = 12.765 Å, b = 4.575 Å and c = 12.442 Å (Emme et al., Chemistry of Materials, 2005; COD 4000578). That crystal was made under high pressure. The relaxed volume is 0.5% smaller. In the measured cell, the relaxed fractional coordinates put every atom within 0.02 Å of its measured place."], "notes_on_the_results": {"notes": ["Through its 8 O, Lu1 shares edges with 5 Lu and 2 B, and corners with 8 B. Through its 8 O, Lu2 shares a face with 1 Lu, edges with 3 Lu and 3 B, and corners with 7 B. Through its 4 O, each B shares edges with 0 to 3 Lu, and corners with 2 to 8 Lu and 3 to 4 B (B–O–B 115 to 134°).", "The relaxed crystal is itself among the listed phases, one from the Materials Project, and the Materials Project or the COD lists a sample in its space group.", "No moments survive from a start with parallel spins.", "The band gap is indirect, from a point near k = (0, 0.38, 0) to Γ. The least direct gap lies at Γ. Here k is in the reciprocal axes of the conventional cell."]}, "run_times": {"relaxation_and_ground_state": ["The learned potential PET-MAD, first guess at the structure, which DFT may not use (80 atoms): 33 s on 4 vCPUs (AMD EPYC).", "r²SCAN single point, 2 runs (80 atoms): 24 s (12 k-points, spin-polarised) and 30 s (72 k-points) on 16 vCPUs (AMD EPYC).", "r²SCAN relaxation (80 atoms, 12 k-points, 5 steps): 17 s on 16 vCPUs (AMD EPYC).", "r²SCAN single point with band energies, 2 runs (80 atoms, 12 k-points): 20 s (bands at 11 k-points) and 44 s (bands at 46 k-points) on 16 vCPUs (AMD EPYC).", "Together these used 38 vCPU-minutes."]}}